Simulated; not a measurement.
{"material": "RhGa on 6H-SiC(0001)", "family": "contacts to silicon carbide", "design": {"semiconductor": "6H-SiC", "face": "(0001)", "contact": "RhGa"}, "name": "RhGa on 6H-SiC(0001)", "semiconductor": "6H-SiC", "semiconductor_face": "(0001)", "contact": "RhGa", "contact_structure": "relaxed from COD 1540930", "contact_space_group": "Pm-3m", "spin": "none, so any magnetic order is left out", "terminating_element": null, "segregated_element": null, "method": "Periodic cells of alternating semiconductor and contact, each with two interfaces and its own orientation of the contact, which takes the strain. The learned potential PET-MAD chose each cell's endings and arrangement. Our DFT code then relaxed all but the semiconductor's middle in r²SCAN (PAW, 480 eV). A barrier joins r²SCAN's Fermi level to the bulk's HSE06 band edges through the electrostatic potential in that middle, with spin–orbit coupling in the valence edge. It is the named face's, and the interface energy is the mean of that face's and the opposite one's. The interface energy is against the bulk semiconductor and the strained contact, whose strain energy is the learned potential's, at the chemical potentials given, which are in the middle of any range that is left free, and against the pure element for any added atoms. That with no reservoir has each cell at the potentials that favour it least, of those that the two crystals allow. A relaxation has settled once its forces are under 0.12 eV/Å and the next step promises under 0.03 eV, or once they are under 0.35 eV/Å and two steps have gained under 0.03 eV.", "check_against_measurements": {"summary": "This method failed its comparison with measurements on such contacts. Against 8 published barriers of cleanly laid or reacted contacts on bare 6H-SiC, it was 0.39 eV off (root mean square), and 0.18 eV too high on average. Seven more, on oxygen-covered 3C-SiC, were 0.71 eV too low. Over all 15, the difference between two contacts was 0.51 eV off, which is worse than the 0.41 eV of predicting none, and had the right sign in only 12 of 23 pairs that differ by 0.2 eV or more. Most compounds, and interface energies, are unchecked. The calculated gaps are 0.11 to 0.14 eV under the measured ones in Hara's thesis (Kyoto University). So these values are this method's, and aren't known to be a real contact's.", "properties": {}}, "notes": ["with one cell, the barrier is that of the arrangement found, and another search could give a different one", "on this polar face the barrier is rough, as the potential's slope in the semiconductor's middle is followed in a straight line to the face", "every interface is clean and at 0 K; the search lets the outer 3 to 4 Å of each crystal mix, which for a reactive metal can take up most or all of the contact, as that may be only 11 Å thick", "the search is short and can miss the lowest arrangement, and the barriers have no image lowering or band bending", "the k-mesh is shifted to leave out the zone's centre, so states at a band's very edge aren't sampled; a negative barrier means that the Fermi level lies in the band, and its size is rough", "VASP supplied the band edges' small steps from the k-mesh to the true extrema, and the spin–orbit shift", "the search could add or remove outer atoms, so the element that meets the contact needn't be the one that usually ends this face"], "electron_barrier_eV": 1.45, "hole_barrier_eV": 1.45, "hse06_band_gap_eV": 2.91, "interface_energy_J_per_m2": 1.52, "interface_energy_with_no_reservoir_J_per_m2": 2.37, "values_are": "means over the cells", "cells_without_a_result": 0, "barrier_standard_error_eV": 0.27, "barrier_standard_error_is": "from the 0.27 eV by which such a contact's cells usually scatter", "chemical_potentials_against_the_elements_eV": {"Si": -0.36, "C": -0.36, "Rh": -0.73, "Ga": -0.73}, "cells": [{"contact_face": "(111)", "contact_strains_percent": [-4.2, -4.2], "area_angstrom2": 57.4, "formula": "C55Ga28Rh32Si64", "electron_barrier_eV": 1.45, "hole_barrier_eV": 1.45, "interface_energy_J_per_m2": 1.52, "rough_electron_barrier_at_the_opposite_face_eV": 1.57, "k_mesh": [4, 4, 1], "largest_force_eV_per_angstrom": 0.114, "relaxation_settled": true, "thickest_mixed_layer_angstrom": 0.2, "contact_atoms": 60, "contact_atoms_over_3.6_angstrom_from_the_semiconductors": 39, "structure_from_the_learned_potential": {"lattice_angstrom": [[-1.538, 7.993, 0.0], [-6.153, -5.329, 0.0], [-0.834, -3.436, 36.63]], "species": ["Ga", "Ga", "Ga", "Ga", "Rh", "Rh", "Rh", "Rh", "Ga", "Ga", "Ga", "Ga", "Rh", "Rh", "Rh", "Rh", "Si", "Si", "Si", "Si", "Si", "Si", "Si", "C", "C", "C", "C", "C", "C", "C", "Si", "Si", "Si", "Si", "Si", "Si", "Si", "C", "C", "C", "C", "C", "C", "C", "Si", "Si", "Si", "Si", "Si", "Si", "Si", "C", "C", "C", "C", "C", "C", "C", "Si", "Si", "Si", "Si", "Si", "Si", "Si", "C", "C", "C", "C", "C", "C", "C", "Si", "Si", "Si", "Si", "Si", "Si", "Si", "C", "C", "C", "C", "C", "C", "C", "Si", "Si", "Si", "Si", "Si", "Si", "Si", "C", "C", "C", "C", "C", "C", "C", "Si", "Si", "Si", "Si", "Si", "Si", "Si", "C", "C", "C", "C", "C", "C", "C", "Si", "Si", "Si", "Si", "Si", "Si", "Si", "C", "C", "C", "C", "C", "C", "Si", "Si", "Si", "Si", "Si", "Si", "Si", "Rh", "Si", "Rh", "Rh", "Rh", "Ga", "Ga", "Ga", "Ga", "Rh", "Rh", "Rh", "Rh", "Ga", "Ga", "Ga", "Ga", "Rh", "Rh", "Rh", "Rh", "Ga", "Ga", "Ga", "Ga", "Rh", "Rh", "Rh", "Rh", "Ga", "Ga", "Ga", "Ga", "Rh", "Rh", "Rh", "Rh", "Ga", "Ga", "Ga", "Ga", "Rh", "Rh", "Rh", "Rh"], "cartesian_positions_angstrom": [[-5.389, -0.45, -14.032], [-2.314, 2.22, -14.026], [-3.078, 6.215, -14.024], [-6.156, 3.549, -13.997], [-1.542, 4.439, -13.272], [-3.828, -2.199, -13.174], [-0.804, 0.45, -13.174], [-4.611, 1.74, -13.176], [-6.029, -2.625, -12.22], [-3.875, 3.86, -12.221], [-7.03, 1.418, -12.214], [-3.08, -0.002, -12.094], [-5.67, -0.326, -11.265], [-3.049, 5.911, -11.266], [-2.061, 2.405, -11.261], [-6.154, 3.55, -11.233], [-1.541, 4.439, -9.986], [-5.642, 1.698, -9.82], [-4.811, 4.92, -9.819], [-0.319, 1.368, -9.818], [-4.251, -0.906, -9.581], [-3.277, 1.475, -9.576], [-1.7, -0.565, -9.58], [-1.54, 4.44, -7.999], [-6.139, 1.764, -7.942], [-6.171, -3.561, -7.941], [-4.615, 4.458, -7.942], [-1.558, -0.891, -7.755], [-4.607, -0.87, -7.756], [-3.066, 1.761, -7.752], [-3.074, 5.313, -7.276], [-6.169, 0.003, -7.277], [-1.528, 2.675, -7.275], [-7.676, 2.657, -7.264], [-4.63, -2.675, -7.265], [-4.618, 2.681, -7.263], [-3.077, -0.001, -7.109], [-4.621, -2.675, -5.358], [-6.17, 0.006, -5.364], [-3.078, -0.0, -5.264], [-4.623, 2.674, -5.358], [0.011, 0.001, -5.358], [-1.526, 2.675, -5.363], [-3.075, 5.312, -5.364], [-6.152, -3.555, -4.724], [-1.539, 4.441, -4.722], [-4.63, -0.894, -4.717], [-6.153, 1.779, -4.724], [-1.527, -0.898, -4.717], [-3.074, 1.792, -4.717], [-4.619, 4.441, -4.724], [-6.153, -3.553, -2.831], [-1.538, 4.441, -2.831], [-4.615, -0.888, -2.831], [-6.153, 1.776, -2.831], [-1.538, -0.888, -2.831], [-3.077, 1.776, -2.831], [-4.615, 4.441, -2.831], [-1.538, 0.888, -2.204], [-3.077, 3.553, -2.204], [-6.153, -1.776, -2.204], [-1.538, 6.217, -2.204], [-3.077, -1.776, -2.204], [-4.615, 0.888, -2.204], [-6.153, 3.553, -2.204], [-1.538, 0.888, -0.317], [-3.077, 3.553, -0.317], [-6.153, -1.776, -0.317], [-1.538, 6.217, -0.317], [-3.077, -1.776, -0.317], [-4.615, 0.888, -0.317], [-6.153, 3.553, -0.317], [-4.615, -2.664, 0.314], [-6.153, 0.0, 0.314], [-3.077, 0.0, 0.314], [-4.615, 2.664, 0.314], [0.0, 0.0, 0.314], [-1.538, 2.664, 0.314], [-3.077, 5.329, 0.314], [-4.615, -2.664, 2.206], [-6.153, 0.0, 2.206], [-3.077, 0.0, 2.206], [-4.615, 2.664, 2.206], [0.0, 0.0, 2.206], [-1.538, 2.664, 2.206], [-3.077, 5.329, 2.206], [-1.538, 0.888, 2.831], [-3.077, 3.553, 2.831], [-6.153, -1.776, 2.831], [-1.538, 6.217, 2.831], [-3.077, -1.776, 2.831], [-4.615, 0.888, 2.831], [-6.153, 3.553, 2.831], [-1.537, 0.878, 4.725], [-3.068, 3.55, 4.712], [-6.155, -1.776, 4.726], [-1.539, 6.218, 4.727], [-3.076, -1.769, 4.718], [-4.618, 0.899, 4.724], [-6.162, 3.55, 4.705], [-6.156, -3.559, 5.349], [-1.54, 4.446, 5.359], [-4.618, -0.876, 5.348], [-6.16, 1.785, 5.362], [-1.535, -0.895, 5.372], [-3.068, 1.774, 5.351], [-4.617, 4.435, 5.3], [-4.634, 4.416, 7.142], [-4.623, -0.865, 7.233], [-6.152, -3.555, 7.238], [-3.047, 1.77, 7.243], [-6.165, 1.794, 7.264], [-1.547, 4.462, 7.262], [-1.531, -0.905, 7.291], [-4.598, -2.66, 7.798], [-4.595, 2.663, 7.831], [-1.507, 2.694, 7.873], [-3.139, 5.282, 7.878], [-3.066, -0.014, 7.884], [-6.165, 0.031, 7.904], [-0.006, 0.018, 7.947], [-4.435, -2.631, 9.656], [-4.48, 2.744, 9.714], [-1.413, 2.734, 9.747], [-3.04, -0.013, 9.785], [-6.109, 0.106, 9.791], [-6.111, -5.226, 9.886], [-4.212, 4.661, 10.0], [-2.92, 1.782, 10.315], [-4.611, -0.904, 10.387], [-5.97, -3.386, 10.453], [-6.062, 1.912, 10.477], [-1.158, 4.332, 10.77], [-1.521, -0.543, 10.813], [-3.013, 5.207, 11.963], [-3.901, 2.959, 12.251], [-5.664, -1.824, 12.415], [-2.409, 1.116, 12.633], [-6.065, 2.366, 12.801], [-4.731, 0.354, 13.094], [-3.91, -3.304, 13.315], [-0.811, -0.734, 13.34], [-1.646, 3.297, 13.531], [-3.142, -1.219, 14.364], [-6.998, 0.14, 14.404], [-6.205, -3.894, 14.475], [-3.891, 2.76, 14.62], [-5.447, -1.645, 15.245], [-3.146, 5.029, 15.22], [-2.364, 0.97, 15.299], [-6.223, 2.325, 15.372], [-0.851, -0.794, 16.251], [-3.893, -3.418, 16.245], [-1.602, 3.244, 16.264], [-4.684, 0.528, 16.28], [-6.218, -3.876, 17.088], [-3.147, -1.223, 17.121], [-6.989, 0.109, 17.12], [-3.909, 2.779, 17.192], [-3.142, 5.007, 18.064], [-6.234, 2.343, 18.045], [-2.358, 1.0, 18.053], [-5.457, -1.68, 18.064], [-0.836, -0.775, 18.954], [-3.914, -3.436, 18.95], [-1.604, 3.225, 18.954], [-4.685, 0.551, 18.933], [-3.92, 2.77, 19.848], [-6.985, 0.118, 19.848], [-3.146, -1.215, 19.853], [-6.221, -3.883, 19.858], [-3.149, 4.998, 20.766], [-6.222, 2.338, 20.777], [-2.375, 1.002, 20.771], [-5.45, -1.666, 20.773], [-4.701, 0.552, 21.636], [-1.608, 3.243, 21.635], [-3.911, -3.439, 21.647], [-0.825, -0.788, 21.637]]}, "structure_relaxed_in_r2scan": {"lattice_angstrom": [[-1.538, 7.993, 0.0], [-6.153, -5.329, 0.0], [-0.863, -3.437, 36.688]], "species": ["Ga", "Ga", "Ga", "Ga", "Rh", "Rh", "Rh", "Rh", "Ga", "Ga", "Ga", "Ga", "Rh", "Rh", "Rh", "Rh", "Si", "Si", "Si", "Si", "Si", "Si", "Si", "C", "C", "C", "C", "C", "C", "C", "Si", "Si", "Si", "Si", "Si", "Si", "Si", "C", "C", "C", "C", "C", "C", "C", "Si", "Si", "Si", "Si", "Si", "Si", "Si", "C", "C", "C", "C", "C", "C", "C", "Si", "Si", "Si", "Si", "Si", "Si", "Si", "C", "C", "C", "C", "C", "C", "C", "Si", "Si", "Si", "Si", "Si", "Si", "Si", "C", "C", "C", "C", "C", "C", "C", "Si", "Si", "Si", "Si", "Si", "Si", "Si", "C", "C", "C", "C", "C", "C", "C", "Si", "Si", "Si", "Si", "Si", "Si", "Si", "C", "C", "C", "C", "C", "C", "C", "Si", "Si", "Si", "Si", "Si", "Si", "Si", "C", "C", "C", "C", "C", "C", "Si", "Si", "Si", "Si", "Si", "Si", "Si", "Rh", "Si", "Rh", "Rh", "Rh", "Ga", "Ga", "Ga", "Ga", "Rh", "Rh", "Rh", "Rh", "Ga", "Ga", "Ga", "Ga", "Rh", "Rh", "Rh", "Rh", "Ga", "Ga", "Ga", "Ga", "Rh", "Rh", "Rh", "Rh", "Ga", "Ga", "Ga", "Ga", "Rh", "Rh", "Rh", "Rh", "Ga", "Ga", "Ga", "Ga", "Rh", "Rh", "Rh", "Rh"], "cartesian_positions_angstrom": [[-5.385, -0.448, -14.046], [-2.318, 2.228, -14.037], [-3.066, 6.23, -14.032], [-6.154, 3.557, -14.0], [-1.538, 4.44, -13.34], [-3.809, -2.18, -13.216], [-0.824, 0.461, -13.201], [-4.609, 1.727, -13.216], [-6.006, -2.627, -12.233], [-3.893, 3.861, -12.256], [-7.03, 1.437, -12.23], [-3.08, 0.015, -12.046], [-5.757, -0.336, -11.241], [-2.978, 5.833, -11.233], [-2.024, 2.513, -11.234], [-6.154, 3.552, -11.276], [-1.534, 4.447, -9.897], [-5.625, 1.71, -9.826], [-4.813, 4.928, -9.824], [-0.329, 1.354, -9.824], [-4.302, -0.919, -9.588], [-3.255, 1.522, -9.588], [-1.674, -0.602, -9.587], [-1.538, 4.443, -7.963], [-6.133, 1.767, -7.944], [-6.17, -3.564, -7.943], [-4.614, 4.462, -7.942], [-1.562, -0.891, -7.757], [-4.606, -0.864, -7.76], [-3.06, 1.762, -7.757], [-3.077, 5.316, -7.266], [-6.164, 0.009, -7.267], [-1.522, 2.673, -7.266], [-7.675, 2.657, -7.264], [-4.628, -2.672, -7.265], [-4.616, 2.682, -7.264], [-3.076, 0.002, -7.113], [-4.62, -2.675, -5.358], [-6.165, 0.009, -5.357], [-3.077, 0.002, -5.268], [-4.62, 2.675, -5.356], [0.012, -0.0, -5.357], [-1.522, 2.674, -5.357], [-3.076, 5.313, -5.356], [-6.15, -3.556, -4.723], [-1.537, 4.442, -4.722], [-4.628, -0.892, -4.718], [-6.151, 1.779, -4.723], [-1.528, -0.897, -4.718], [-3.072, 1.792, -4.718], [-4.618, 4.441, -4.723], [-6.153, -3.553, -2.831], [-1.538, 4.441, -2.831], [-4.615, -0.888, -2.831], [-6.153, 1.776, -2.831], [-1.538, -0.888, -2.831], [-3.077, 1.776, -2.831], [-4.615, 4.441, -2.831], [-1.538, 0.888, -2.204], [-3.077, 3.553, -2.204], [-6.153, -1.776, -2.204], [-1.538, 6.217, -2.204], [-3.077, -1.776, -2.204], [-4.615, 0.888, -2.204], [-6.153, 3.553, -2.204], [-1.538, 0.888, -0.317], [-3.077, 3.553, -0.317], [-6.153, -1.776, -0.317], [-1.538, 6.217, -0.317], [-3.077, -1.776, -0.317], [-4.615, 0.888, -0.317], [-6.153, 3.553, -0.317], [-4.615, -2.664, 0.314], [-6.153, 0.0, 0.314], [-3.077, 0.0, 0.314], [-4.615, 2.664, 0.314], [0.0, 0.0, 0.314], [-1.538, 2.664, 0.314], [-3.077, 5.329, 0.314], [-4.615, -2.664, 2.206], [-6.153, 0.0, 2.206], [-3.077, 0.0, 2.206], [-4.615, 2.664, 2.206], [0.0, 0.0, 2.206], [-1.538, 2.664, 2.206], [-3.077, 5.329, 2.206], [-1.538, 0.888, 2.831], [-3.077, 3.553, 2.831], [-6.153, -1.776, 2.831], [-1.538, 6.217, 2.831], [-3.077, -1.776, 2.831], [-4.615, 0.888, 2.831], [-6.153, 3.553, 2.831], [-1.536, 0.878, 4.726], [-3.067, 3.546, 4.71], [-6.153, -1.774, 4.724], [-1.532, 6.217, 4.727], [-3.073, -1.774, 4.721], [-4.615, 0.894, 4.725], [-6.161, 3.548, 4.702], [-6.152, -3.557, 5.347], [-1.539, 4.446, 5.355], [-4.615, -0.88, 5.35], [-6.154, 1.785, 5.361], [-1.528, -0.898, 5.37], [-3.066, 1.772, 5.352], [-4.615, 4.427, 5.302], [-4.634, 4.407, 7.144], [-4.622, -0.872, 7.234], [-6.151, -3.556, 7.234], [-3.044, 1.764, 7.246], [-6.157, 1.791, 7.267], [-1.542, 4.458, 7.253], [-1.522, -0.906, 7.29], [-4.594, -2.667, 7.801], [-4.585, 2.657, 7.833], [-1.502, 2.695, 7.873], [-3.137, 5.276, 7.871], [-3.063, -0.024, 7.884], [-6.163, 0.025, 7.903], [0.001, 0.022, 7.949], [-4.417, -2.63, 9.656], [-4.466, 2.741, 9.741], [-1.404, 2.728, 9.74], [-3.044, -0.027, 9.789], [-6.114, 0.105, 9.791], [-6.113, -5.226, 9.897], [-4.209, 4.672, 10.02], [-2.894, 1.768, 10.326], [-4.615, -0.912, 10.407], [-5.955, -3.379, 10.469], [-6.062, 1.903, 10.477], [-1.15, 4.316, 10.775], [-1.521, -0.54, 10.828], [-2.994, 5.192, 11.998], [-3.929, 2.954, 12.196], [-5.668, -1.855, 12.434], [-2.434, 1.11, 12.654], [-6.08, 2.344, 12.812], [-4.753, 0.328, 13.047], [-3.92, -3.316, 13.291], [-0.841, -0.725, 13.358], [-1.668, 3.307, 13.509], [-3.19, -1.214, 14.399], [-7.033, 0.156, 14.426], [-6.232, -3.886, 14.493], [-3.915, 2.788, 14.604], [-5.48, -1.634, 15.254], [-3.176, 5.035, 15.231], [-2.406, 0.982, 15.303], [-6.244, 2.332, 15.386], [-0.885, -0.784, 16.277], [-3.921, -3.414, 16.28], [-1.629, 3.246, 16.281], [-4.712, 0.552, 16.317], [-6.246, -3.87, 17.101], [-3.181, -1.219, 17.123], [-7.022, 0.112, 17.122], [-3.933, 2.795, 17.197], [-3.168, 5.016, 18.106], [-6.265, 2.351, 18.076], [-2.386, 1.007, 18.076], [-5.483, -1.675, 18.097], [-0.865, -0.764, 18.975], [-3.941, -3.431, 18.972], [-1.63, 3.227, 18.97], [-4.711, 0.561, 18.95], [-3.943, 2.773, 19.876], [-7.008, 0.126, 19.859], [-3.173, -1.203, 19.878], [-6.251, -3.88, 19.893], [-3.173, 5.006, 20.798], [-6.247, 2.343, 20.81], [-2.401, 1.009, 20.797], [-5.476, -1.654, 20.807], [-4.736, 0.558, 21.656], [-1.631, 3.264, 21.652], [-3.934, -3.432, 21.656], [-0.844, -0.797, 21.66]]}}], "notes_on_the_results": {"notes": ["the search could add or remove atoms at the chemical potentials given, as if from a reservoir, and the interface energy includes what that gained; had the two crystals been their only source, with pure elements left over, the same cells would give 2.37 J/m², or less if those elements reacted in turn"]}, "run_times": ["structure search with the learned potential PET-MAD (179 atoms): 810 s on 16 vCPUs (AMD EPYC).", "r²SCAN relaxation in our DFT code (179 atoms): 175 s on 16 vCPUs (AMD EPYC).", "r²SCAN single point in our DFT code (179 atoms): 833 s on 16 vCPUs (Intel Xeon)."]}